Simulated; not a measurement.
{"formula": "Fe6Ga5", "space_group": "C2/m", "property": "a calculation that gave no result", "of": {"calculation": "a slab", "settings": {"faces": 3, "most_electrons": 2100, "hybrid_electrons": 1200, "states": true, "thickness": 12, "hybrid": false}, "face": "(0 0 1)", "cut": "2 of 2"}, "method": {"name": "a slab, for the crystal as relaxed in r²SCAN", "program": "dft"}, "notes": ["Those differ slightly, which adds to the error of any difference between the runs, and can by itself fail a check.", "The remaining notes are on the crystal's structure and ground state.", "r²SCAN puts the magnetic metals Cr, Fe and Co too low in energy beside many of their compounds, so one that has been made can seem unstable, most of all where that element is among its competing phases.", "r²SCAN can give a metal moments that are too large, or that the real one lacks, and can choose the wrong order."], "structure": {"cell": {"a": 10.052, "b": 7.88, "c": 7.648, "beta": 107.08}, "sites": [["Fe", "4e", 0.25, 0.25, 0], ["Fe", "4g", 0, 0.207, 0], ["Fe", "4i", 0.1082, 0, 0.8112], ["Fe", "4i", 0.3678, 0, 0.4944], ["Fe", "8j", 0.2236, 0.2753, 0.3298], ["Ga", "4i", 0.1183, 0, 0.4726], ["Ga", "4i", 0.1878, 0, 0.1613], ["Ga", "4i", 0.3745, 0, 0.9055], ["Ga", "8j", 0.0387, 0.3026, 0.7049]], "relaxed_in": "r²SCAN", "starting_structure": "a calculated one from the Materials Project"}, "ground_state": {"method": "r²SCAN", "program": "dft", "energy_above_hull_meV_per_atom": 11, "magnetic_order": "ferromagnetic"}, "notes_on_the_results": {"notes": ["The slab of (0 0 1) gave no values. A run needed more time or memory than it was given."]}, "run_times": {"this_calculation": ["The learned potential PET-OMat, first guess at the structure, which DFT may not use (22 atoms): 8 s on 4 vCPUs (AMD EPYC).", "The learned potential PET-OMat, screening and relaxations of candidate slabs, 4 runs (at most 96 atoms): from 1.9 min (1 face) to 5.4 min (12 faces) on 16 vCPUs, summing to 12 min.", "r²SCAN relaxation in a fixed cell, 6 runs (spin-polarised, cell with vacuum): from 3.1 min (44 atoms, 36 k-points, 6 steps) to 10 min (88 atoms, 18 k-points, 8 steps) on 16 vCPUs (AMD EPYC), summing to 36 min.", "r²SCAN single point, 9 runs (spin-polarised): from 1.8 min (22 atoms, 9×9×9 k-mesh) to 8.8 min (88 atoms, 40 k-points, cell with vacuum) on 16 vCPUs (AMD EPYC), summing to 46 min.", "r²SCAN single point, 3 runs (spin-polarised): from 7.0 min (44 atoms, 440 k-points) to 14 min (88 atoms, 40 k-points, cell with vacuum) on 32 vCPUs, summing to 29 min.", "r²SCAN relaxation in a fixed cell, unfinished (88 atoms, 20 k-points, spin-polarised, cell with vacuum): 5.1 h on 16 vCPUs (AMD EPYC).", "r²SCAN relaxation in a fixed cell (88 atoms, 15 k-points, spin-polarised, cell with vacuum, 5 steps): 4.8 h on 16 vCPUs (AMD EPYC).", "Together these used 199 vCPU-hours."]}}